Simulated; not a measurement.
{"formula": "CrO(OH)", "space_group": "Pmn2_1", "property": "electric field gradients and quadrupole couplings", "method": {"name": "r²SCAN+U (U = 1 eV on Cr)", "program": "dft", "known_error": "In our tests on 74 crystals, none a known magnet or with a U, 83 quadrupole couplings lay typically 10% from the measured ones, but small ones can be far off, and in four salts with nearly degenerate d orbitals Fe's Mössbauer splittings were mostly 1.6 to 3 times too large."}, "notes": ["The gradients are for atoms at rest. Vzz is the tensor's principal value of largest size. A coupling is the size of eQVzz/h, for the isotope's tabulated quadrupole moment Q (Stone, IAEA, INDC(NDS)-0833, 2021). A site's number counts its element's sites in the structure's order.", "The gradients are those of the magnetic state, whose order, uneven filling of the orbitals or slight distortion can give a site a gradient or an asymmetry that the structure's symmetry forbids. Where it makes a site's atoms differ, the largest is given. An NQR line leaves out the hyperfine field of that order, which would split it.", "Our tests had no ²H. Where water or a CH₃, NH₃ or NH₄ group turns, a measured coupling is an average, and can be far smaller.", "The remaining notes are on the crystal's structure and ground state.", "In our tests on oxides, the gap in r²SCAN with a U missed measured ones by 0.5 eV on average, and was about as often too wide as too narrow.", "r²SCAN+U can choose the wrong magnetic order, or give one to a crystal that really has none."], "values": {"sites": {"Cr": {"Vzz_1e21_V_per_m2": -0.56, "asymmetry": 0.66, "isotope": "53Cr", "quadrupole_coupling_size_MHz": 2.03, "highest_NQR_line_MHz": 1.09}, "O1": {"Vzz_1e21_V_per_m2": 4.8, "asymmetry": 0.67, "Vzz_axis": "towards a neighbouring H", "isotope": "17O", "quadrupole_coupling_size_MHz": 2.97, "highest_NQR_line_MHz": 0.83}, "O2": {"Vzz_1e21_V_per_m2": -4.23, "asymmetry": 0.52, "Vzz_axis": "towards a neighbouring H", "isotope": "17O", "quadrupole_coupling_size_MHz": 2.62, "highest_NQR_line_MHz": 0.75}, "H": {"Vzz_1e21_V_per_m2": 1.81, "asymmetry": 0.1, "isotope": "2H", "quadrupole_coupling_size_MHz": 0.125, "highest_NQR_line_MHz": 0.097}}}, "structure": {"cell": {"a": 2.957, "b": 4.338, "c": 4.88}, "sites": [["Cr", "2a", 0, 0.2344, 0], ["O", "2a", 0, 0.4886, 0.3544], ["O", "2a", 0, 1.0114, 0.65], ["H", "2a", 0, 0.2982, 0.4809]], "relaxed_in": "r²SCAN+U (U = 1 eV on Cr)", "starting_structure": "a measured one from the Crystallography Open Database"}, "ground_state": {"method": "r²SCAN+U", "program": "dft", "energy_above_hull_meV_per_atom": 0, "magnetic_order": "antiferromagnetic"}, "notes_on_the_results": {"notes": ["By Löwdin's projections, O1's p orbital along the axis of Vzz holds 1.58 electrons, and the two across it 1.74 each on average; O2's p orbital along the axis of Vzz holds 1.74 electrons, and the two across it 1.66 each on average. These counts move charge from anions to cations, so they compare only between sites with like neighbours, and to about 0.03 electron. In our tests an imbalance of under 0.2 electron followed the gradient poorly."]}, "run_times": {"this_property": ["r²SCAN+U single point with electric field gradients (16 atoms, 360 k-points, spin-polarised): 49 s on 16 vCPUs (AMD EPYC).", "r²SCAN+U single point (16 atoms, 360 k-points, spin-polarised): 40 s on 16 vCPUs (AMD EPYC).", "Together these used 24 vCPU-minutes."]}}